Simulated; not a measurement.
{"formula": "NaMn(CN)3", "space_group": "R-3", "property": "surface energy and band edges", "of": {"face": "(0 1 -1 2)", "termination": "N, with NaC at 1.06 Å beneath it as cut"}, "method": {"name": "r²SCAN on a slab, with HSE06 for the band edges that are marked so", "program": "dft", "known_error": "Magnets with a gap are untested, and on ten faces of other crystals ionisation energies were on average 0.8 eV too low in r²SCAN and 0.4 eV off in HSE06, and up to 1.7 and 1.1 too low."}, "notes": ["The slab was started in the crystal's magnetic order, and no other was tried at the face.", "The band edges given are the crystal's own.", "The surface stress is rough: in our test on one face of a metal, it went from 0.8 to 1.9 N/m with the mesh and the thickness.", "The moments are sizes, for each element's outermost atoms, however deep those lie. Each is within a sphere whose radius is about 0.4 of its atom's shortest bond, so a change in that bond at the face changes the value by that alone.", "The cut isn't flat, but goes round some atoms.", "The cut breaks 8.3 Na–N (2.45 to 2.46 Å) and 4.2 Mn–N (2.20 Å) bonds per nm², for the two new faces together.", "The slab's atoms weren't shaken in DFT, so any distortion that orders the orbitals at the face may have been missed. In our tests with a U on six faces whose ions have a choice of orbitals, shaking lowered two surface energies, by 12 and 23%.", "The slab is bare and stoichiometric. A learned potential (PET-OMat) chose its cut and starting positions, from which r²SCAN relaxed it, with its middle held. A reconstruction may have been missed.", "The remaining notes are on the crystal's structure and ground state.", "r²SCAN can choose the wrong magnetic order, or give one to a crystal that really has none."], "caution": "Some of these results are doubtful; see the notes after them.", "values": {"surface_energy_J_per_m2": 0.42, "ionisation_energy_eV": 5.45, "electron_affinity_eV": 5.01, "ionisation_energy_hse06_eV": 6.57, "electron_affinity_hse06_eV": 4.49, "work_function_eV": 5.12, "gap_at_face_eV": 0.0, "tensile_surface_stress_averaged_over_directions_N_per_m": 0.5, "outer_atoms_move_out_from_slab_middle_A": {"N": 0.12}, "moment_within_spheres_of_topmost_atoms_μB": {"Mn": {"least": 0.84, "greatest": 4.01}}, "their_moment_within_spheres_in_the_crystal_μB": {"Mn": {"least": 0.78, "greatest": 4.13}}}, "structure": {"cell": {"a": 6.435, "c": 19.469}, "sites": [["Na", "6c", 0, 0, 0.1861], ["Mn", "3a", 0, 0, 0], ["Mn", "3b", 0, 0, 0.5], ["C", "18f", 0.0284, 0.2488, 0.0608], ["N", "18f", 0.0051, 0.2863, 0.437]], "relaxed_in": "r²SCAN", "starting_structure": "a measured one from the Crystallography Open Database", "slab": {"atoms": 96, "thickness_A": 29.0, "surface_cell": {"a": 6.48, "b": 7.44, "gamma": 90.0}}}, "ground_state": {"method": "r²SCAN", "program": "dft", "energy_above_hull_meV_per_atom": 196, "magnetic_order": "antiferromagnetic", "kind_of_order_is_decided_in_this_method": false}, "notes_on_the_results": {"notes": ["The slab has next to no gap. That may be because its faces have states of their own, but also because its d or f electrons have filled other orbitals than in the crystal, so all its values are doubtful.", "HSE06 was run on a mesh that is coarse for a slab with no gap, so its band edges are less sure.", "HSE06 changes the step in potential across the face by 0.4 eV, far more than usual, so its band edges are less sure.", "Another cut of this face gives 0.35 J/m².", "The remaining notes are on the crystal's structure and ground state.", "The magnetic order is undecided, since the lowest states are too close to rank with confidence.", "In its magnetic order, a distortion strains the crystal by up to 0.9% and shifts atoms by up to 0.04 Å, which is averaged out in the structure that is given.", "Without a U, the gap in r²SCAN of a compound with moments on an open d shell can be several times too narrow."]}, "run_times": {"this_property": ["The learned potential PET-OMat, first guess at the structure, which DFT may not use (32 atoms): 9 s on 4 vCPUs (AMD EPYC).", "The learned potential PET-OMat, screening and relaxations of candidate slabs, 5 runs: from 12 s (at most 96 atoms) to 11 min (at most 200 atoms, 5 faces) on 16 vCPUs, summing to 30 min.", "r²SCAN relaxation in a fixed cell, 12 runs (spin-polarised, cell with vacuum): from 2.6 min (64 atoms, 12 k-points, 6 steps) to 31 min (192 atoms, 4 k-points, 12 steps) on 16 vCPUs (Intel Xeon), summing to 2.3 h.", "r²SCAN single point, 16 runs (spin-polarised): from 21 s (32 atoms, 72 k-points) to 25 min (128 atoms, 20 k-points, cell with vacuum) on 16 vCPUs (Intel Xeon), summing to 2.1 h.", "r²SCAN single point with band energies, 6 runs (spin-polarised): from 15 s (32 atoms, 18 k-points, bands at 1 k-point) to 31 min (192 atoms, 9 k-points, bands at 14 k-points, cell with vacuum) on 16 vCPUs (Intel Xeon), summing to 96 min.", "HSE06 single point with band energies (32 atoms, 18 k-points, bands at 5 k-points, spin-polarised): 86 s on 16 vCPUs (Intel Xeon).", "HSE06 single point, 3 runs (64 atoms, spin-polarised, cell with vacuum): from 11 min to 16 min (both of those: 12 k-points) on 16 vCPUs (Intel Xeon), summing to 41 min.", "Together these used 115 vCPU-hours.", "These runs were for 5 cuts of its faces together."]}}